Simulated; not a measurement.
{"material": "amorphous SiO₂/largely crystalline HfO₂ with an oxide layer of 75% Ba and 25% Y", "family": "dipole layers between amorphous silica and largely crystalline hafnia", "design": {"dopant": "Ba", "codopant": "Y", "share": 25}, "added_cations_1e14_per_cm2": {"Ba": 5.44, "Y": 1.81}, "method": "Learned potentials made this structure. NEP89 quenched the two films, and PET-MAD relaxed them, and then, with every mass set to 25 u, melted the middle of the stack at 5000 K, held it at 3200 K for 4.5 ps, cooled it to 1400 K in 9 ps and then to 100 K, and relaxed it. r²SCAN at 500 eV (PAW, Γ point, dipole correction) then relaxed it for up to 12 steps, towards 0.12 eV/Å. Atoms tagged 0 stayed where the potentials put them, and those tagged 2 moved as one body. The undoped stacks' and crystalline oxides' values were calculated beforehand in the DFT code, with the same PAW files. A threshold shift is the vacuum step of a blank, which is the same stack with a layer of HfO₂, less this stack's.", "check_against_measurements": "This method missed its check: for six elements, differences between mean shifts were 0.32 V off, where 0.25 was allowed and predicting no change gives 0.44. That supports a large change's direction, and not its size. The other quantities are unchecked. No measured shift was compared for Ba. Measured with Y alone, in other stacks: −0.14 V for 0.1 nm of its oxide, and −0.22 V for 0.7 nm (Zheng et al., IEEE Transactions on Electron Devices, 2022).", "limits": "There is no silicon channel, gate metal or fixed charge, and the layer was put at the interface by hand. The potentials have no explicit long-range electrostatics. PET-MAD's energies favour large dipoles more than r²SCAN's do, so it probably exaggerates differences between layers. The slab's free faces can set its gap. The melt's height is fixed by an assumed volume for each oxide, which the added thickness mostly repeats.", "note": "This is one small glass. Its step scatters from glass to glass by 0.6 to 1.2 V, depending on the layer, so only the mean of many is a prediction. A state's shares are as the DFT code divides it among the atoms, and another division would give other shares.", "zero_of_the_shifts": "The blank only adds HfO₂ to HfO₂, which should shift nothing, yet its vacuum step lies 0.26 ± 0.05 V from that of the stack with no layer, for an unknown cause. So the zero of these shifts is unsure by about that much, and those from the blank were mostly more negative than the measured ones.", "threshold_shift_of_all_cells_V": {"mean": -1.22, "standard_error": 0.086, "cells": 128, "mean_from_the_stack_with_no_layer": -0.955}, "r2SCAN": {"vacuum_step_hafnia_less_silica_eV": 0.137, "slab_gap_eV": 3.666, "highest_filled_state_shares": {"Si": 0.01, "O": 0.95, "Hf": 0.03, "Y": 0.0, "Ba": 0.01}, "lowest_empty_state_shares": {"Si": 0.3, "O": 0.65, "Hf": 0.0, "Y": 0.0, "Ba": 0.05}, "threshold_shift_V": -1.92, "largest_force_left_eV_per_angstrom": 0.106, "dopants": {"Ba": {"effective_coordination_number": 5.37, "oxygen_bond_angstrom": 2.678, "share_of_its_oxygens_on_Si": 0.68, "share_of_its_oxygens_on_Hf": 0.43}, "Y": {"effective_coordination_number": 5.82, "oxygen_bond_angstrom": 2.286, "share_of_its_oxygens_on_Si": 0.55, "share_of_its_oxygens_on_Hf": 0.45}}, "Si_O_Si_bridges": 40, "oxygens_on_one_Si": 16, "O_O_bonds": 0}, "structure_from_the_learned_potentials": {"cell_angstrom": [10.5, 10.5, 30.0], "elements": "Si Si Si O O Si O Si O O O O O Si O Si O Si O O O Si O O Si O O O O O Si Si Si O Si Si O Si O O O O Si O Si O O O O O Si Si O O O Si Si O O O Si O O Si O O O O O O O O O O Hf O Hf Hf Hf O O Hf O O O O O O Hf Hf O Hf Hf O O Hf Hf O O Hf Hf Hf O O O Hf O Hf O Hf Hf O O O O O Hf O O Hf O O O O O O O O O O Hf O O O O O Hf O O Hf O O O Hf Y O O O Ba Ba O Ba O O Ba Ba O O Ba O Y", "tags": "01111111100001010101110111110010001100111110011111000000000100001001011121112222112112211221212212122121211122121112112211112121121122212122222111111111111111111", "positions_angstrom": [[6.223, 4.49, 6.765], [7.431, 3.862, 9.704], [6.996, 3.315, 12.607], [2.618, 3.874, 14.332], [7.993, 9.295, 12.861], [1.554, 4.802, 11.4], [0.892, 4.757, 9.876], [7.724, 6.008, 11.658], [9.134, 6.74, 11.496], [4.187, 0.811, 6.114], [7.568, 8.087, 6.216], [6.368, 3.982, 8.292], [7.666, 4.291, 6.017], [4.242, 9.833, 14.134], [9.73, 7.758, 7.697], [7.937, 7.302, 18.343], [4.166, 2.169, 8.308], [8.08, 2.17, 15.206], [9.373, 4.705, 7.951], [8.975, 3.422, 15.731], [5.57, 3.554, 13.235], [3.118, 0.67, 11.725], [4.89, 8.663, 6.569], [3.22, 10.036, 12.892], [6.652, 8.737, 12.329], [1.066, 6.124, 12.225], [7.253, 5.428, 10.193], [7.856, 4.739, 12.652], [3.679, 10.112, 8.408], [10.27, 10.38, 7.424], [6.919, 9.466, 9.279], [9.988, 9.17, 8.438], [6.169, 7.696, 7.025], [6.127, 0.39, 8.589], [10.42, 7.268, 12.348], [1.802, 2.821, 13.418], [9.416, 6.224, 5.667], [9.2, 7.764, 6.162], [9.017, 3.353, 9.772], [2.94, 2.046, 12.504], [3.571, 8.845, 15.28], [6.548, 7.065, 12.081], [1.673, 9.022, 10.527], [8.571, 9.499, 9.115], [10.389, 3.931, 8.964], [10.205, 7.63, 13.869], [6.832, 2.982, 10.961], [5.524, 4.802, 18.416], [0.459, 8.588, 11.554], [7.863, 2.228, 13.544], [9.216, 4.729, 6.321], [3.746, 9.859, 6.787], [6.428, 7.874, 8.648], [5.076, 3.48, 6.159], [2.205, 9.547, 6.247], [0.645, 10.102, 6.091], [0.906, 2.618, 6.422], [0.977, 9.071, 9.058], [0.717, 1.18, 5.619], [3.127, 4.93, 11.309], [3.995, 2.358, 6.688], [5.842, 6.102, 6.726], [2.51, 2.918, 6.296], [4.596, 0.791, 9.07], [4.349, 0.845, 10.658], [0.59, 2.769, 8.042], [10.373, 3.712, 5.745], [2.943, 8.093, 10.599], [10.183, 8.895, 5.396], [5.412, 8.927, 13.4], [6.367, 9.322, 10.783], [0.919, 3.563, 12.236], [9.789, 4.69, 22.782], [7.804, 6.138, 17.261], [3.807, 5.448, 17.224], [4.991, 3.313, 20.7], [1.04, 0.555, 23.075], [6.289, 8.464, 24.172], [2.785, 3.217, 24.174], [6.289, 9.938, 22.782], [8.073, 5.482, 20.985], [9.92, 1.333, 20.295], [6.289, 1.965, 22.589], [1.631, 8.408, 19.76], [4.653, 6.047, 20.984], [4.537, 1.921, 24.547], [1.039, 1.926, 24.547], [4.477, 0.6, 20.992], [6.201, 4.864, 20.294], [9.789, 3.219, 24.174], [2.79, 9.94, 22.788], [10.37, 8.255, 20.572], [6.286, 3.216, 24.174], [4.876, 5.216, 15.621], [1.039, 7.174, 24.548], [9.792, 8.468, 24.176], [6.253, 1.59, 20.34], [2.789, 1.968, 22.589], [9.603, 9.691, 19.487], [4.539, 0.554, 23.074], [4.537, 5.802, 23.067], [9.455, 10.095, 17.456], [6.292, 7.214, 22.585], [0.09, 3.162, 20.385], [8.035, 1.921, 24.545], [2.47, 8.434, 16.943], [6.667, 2.42, 16.005], [2.832, 10.326, 20.002], [8.04, 7.171, 24.541], [1.038, 5.807, 23.071], [5.919, 8.56, 20.741], [1.035, 4.368, 24.6], [9.682, 1.401, 18.278], [0.977, 0.174, 20.987], [0.88, 6.149, 20.827], [4.537, 4.362, 24.595], [3.746, 3.021, 19.089], [3.43, 3.412, 17.088], [9.795, 1.97, 22.59], [2.79, 8.466, 24.174], [6.451, 10.051, 19.671], [7.99, 8.712, 17.503], [5.305, 1.812, 18.572], [8.104, 0.9, 21.024], [8.037, 4.363, 24.596], [9.344, 7.112, 19.256], [9.791, 9.94, 22.787], [7.453, 3.265, 19.663], [2.368, 1.67, 19.266], [6.288, 4.688, 22.782], [2.909, 6.731, 20.153], [0.561, 9.165, 16.781], [4.54, 7.169, 24.541], [2.788, 7.217, 22.587], [9.8, 7.22, 22.588], [3.227, 9.912, 18.066], [8.038, 5.802, 23.069], [3.619, 7.252, 18.255], [2.786, 4.69, 22.785], [8.039, 0.552, 23.074], [4.541, 9.611, 24.599], [8.038, 9.612, 24.6], [1.041, 9.616, 24.604], [9.837, 4.9, 20.063], [4.614, 3.001, 15.063], [1.835, 0.129, 10.897], [2.211, 6.461, 16.278], [9.722, 4.547, 18.169], [10.095, 10.339, 13.483], [10.046, 6.034, 15.766], [6.714, 7.25, 19.446], [3.687, 6.265, 13.659], [8.698, 0.709, 15.748], [4.028, 8.569, 20.516], [5.722, 10.307, 17.111], [4.371, 6.319, 9.737], [2.841, 4.927, 19.171], [4.678, 0.699, 14.826], [0.874, 2.734, 16.863], [0.937, 1.851, 14.334], [7.572, 3.943, 17.517]]}, "structure_after_r2SCAN": {"cell_angstrom": [10.5, 10.5, 30.0], "elements": "Si Si Si O O Si O Si O O O O O Si O Si O Si O O O Si O O Si O O O O O Si Si Si O Si Si O Si O O O O Si O Si O O O O O Si Si O O O Si Si O O O Si O O Si O O O O O O O O O O Hf O Hf Hf Hf O O Hf O O O O O O Hf Hf O Hf Hf O O Hf Hf O O Hf Hf Hf O O O Hf O Hf O Hf Hf O O O O O Hf O O Hf O O O O O O O O O O Hf O O O O O Hf O O Hf O O O Hf Y O O O Ba Ba O Ba O O Ba Ba O O Ba O Y", "tags": "01111111100001010101110111110010001100111110011111000000000100001001011121112222112112211221212212122121211122121112112211112121121122212122222111111111111111111", "positions_angstrom": [[6.223, 4.49, 6.765], [7.461, 3.888, 9.658], [7.044, 3.378, 12.51], [2.621, 3.976, 14.251], [8.006, 9.284, 12.809], [1.52, 4.866, 11.374], [0.877, 4.802, 9.843], [7.753, 6.073, 11.58], [9.128, 6.868, 11.444], [4.187, 0.811, 6.114], [7.568, 8.087, 6.216], [6.368, 3.982, 8.292], [7.666, 4.291, 6.017], [4.283, 9.954, 14.056], [9.73, 7.758, 7.697], [8.113, 7.486, 18.172], [4.166, 2.169, 8.308], [8.182, 2.314, 15.062], [9.373, 4.705, 7.951], [9.104, 3.55, 15.555], [5.612, 3.633, 13.099], [3.119, 0.743, 11.683], [4.89, 8.663, 6.569], [3.202, 10.126, 12.858], [6.654, 8.76, 12.282], [1.016, 6.185, 12.19], [7.331, 5.467, 10.109], [7.907, 4.798, 12.551], [3.679, 10.112, 8.408], [10.27, 10.38, 7.424], [6.919, 9.478, 9.263], [9.988, 9.17, 8.438], [6.169, 7.696, 7.025], [6.127, 0.39, 8.589], [10.413, 7.37, 12.312], [1.822, 2.898, 13.354], [9.416, 6.224, 5.667], [9.2, 7.764, 6.162], [9.034, 3.336, 9.756], [2.939, 2.148, 12.398], [3.649, 9.0, 15.225], [6.533, 7.09, 11.99], [1.71, 9.072, 10.506], [8.571, 9.499, 9.115], [10.389, 3.931, 8.964], [10.246, 7.774, 13.825], [6.843, 3.012, 10.887], [5.709, 4.998, 18.232], [0.492, 8.672, 11.528], [7.946, 2.3, 13.402], [9.216, 4.729, 6.321], [3.746, 9.859, 6.787], [6.428, 7.874, 8.648], [5.076, 3.48, 6.159], [2.205, 9.547, 6.247], [0.645, 10.102, 6.091], [0.906, 2.618, 6.422], [0.977, 9.071, 9.058], [0.717, 1.18, 5.619], [3.093, 4.989, 11.301], [3.995, 2.358, 6.688], [5.842, 6.102, 6.726], [2.51, 2.918, 6.296], [4.596, 0.791, 9.07], [4.38, 0.872, 10.652], [0.59, 2.769, 8.042], [10.373, 3.712, 5.745], [2.981, 8.146, 10.6], [10.183, 8.895, 5.396], [5.4, 8.991, 13.307], [6.361, 9.358, 10.754], [0.887, 3.619, 12.196], [9.997, 4.924, 22.572], [7.956, 6.298, 17.122], [3.994, 5.647, 17.076], [5.206, 3.54, 20.519], [1.248, 0.789, 22.865], [6.497, 8.697, 23.962], [2.993, 3.451, 23.964], [6.497, 10.171, 22.573], [8.287, 5.703, 20.784], [10.117, 1.527, 20.101], [6.496, 2.199, 22.379], [1.818, 8.588, 19.396], [4.863, 6.277, 20.786], [4.745, 2.154, 24.337], [1.247, 2.159, 24.337], [4.681, 0.834, 20.78], [6.408, 5.098, 20.105], [9.996, 3.453, 23.964], [2.998, 10.174, 22.578], [10.599, 8.457, 20.336], [6.494, 3.45, 23.964], [4.954, 5.393, 15.408], [1.247, 7.407, 24.338], [10.0, 8.702, 23.966], [6.464, 1.822, 20.142], [2.997, 2.201, 22.379], [9.778, 9.889, 19.308], [4.746, 0.787, 22.864], [4.744, 6.036, 22.857], [9.586, 10.285, 17.29], [6.5, 7.448, 22.375], [0.311, 3.352, 20.16], [8.242, 2.154, 24.335], [2.591, 8.624, 16.925], [6.766, 2.602, 15.831], [3.04, 10.544, 19.816], [8.248, 7.404, 24.331], [1.246, 6.04, 22.861], [6.101, 8.796, 20.555], [1.243, 4.601, 24.391], [9.784, 1.604, 18.101], [1.177, 0.332, 20.772], [1.08, 6.375, 20.623], [4.745, 4.595, 24.385], [3.948, 3.226, 18.929], [3.588, 3.616, 16.942], [10.003, 2.203, 22.38], [2.997, 8.7, 23.964], [6.645, 10.268, 19.47], [8.148, 8.882, 17.322], [5.529, 2.058, 18.371], [8.304, 1.121, 20.823], [8.245, 4.597, 24.386], [9.544, 7.316, 19.044], [9.999, 10.174, 22.577], [7.664, 3.495, 19.495], [2.566, 1.866, 19.064], [6.496, 4.921, 22.572], [3.117, 6.935, 19.971], [0.718, 9.413, 16.662], [4.748, 7.402, 24.331], [2.995, 7.451, 22.377], [10.007, 7.453, 22.378], [3.464, 10.132, 17.892], [8.245, 6.036, 22.86], [3.871, 7.444, 18.108], [2.994, 4.923, 22.576], [8.246, 0.786, 22.864], [4.749, 9.844, 24.389], [8.245, 9.846, 24.39], [1.249, 9.849, 24.394], [10.042, 5.088, 19.871], [4.683, 3.161, 14.948], [1.864, 0.194, 10.819], [2.341, 6.653, 16.196], [9.91, 4.73, 17.984], [10.075, 10.481, 13.344], [10.21, 6.147, 15.684], [6.91, 7.463, 19.293], [3.588, 6.488, 13.616], [8.756, 0.846, 15.601], [4.206, 8.794, 20.348], [5.908, 10.508, 16.923], [4.463, 6.32, 9.846], [3.042, 5.127, 19.024], [4.763, 0.842, 14.66], [1.051, 2.9, 16.748], [1.01, 1.893, 14.277], [7.725, 4.099, 17.352]]}, "run_times": ["melt and quench of 2 cells with the learned potential PET-MAD, 64 runs (161 atoms): 1,936 to 6,638 s each on 4 vCPUs (AMD EPYC, Intel Xeon).", "r²SCAN relaxation, 128 runs (161 atoms): 107 to 960 s each on 16 vCPUs (AMD EPYC, Intel Xeon).", "HSE06 single point, 4 runs (161 atoms): 423 to 945 s each on 16 vCPUs (AMD EPYC, Intel Xeon)."]}